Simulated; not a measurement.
{"formula": "Cs2VI5Cl", "space_group": "Cm", "property": "electric field gradients and quadrupole couplings", "method": {"name": "r²SCAN+U+rVV10 (U = 1 eV on V)", "program": "dft", "known_error": "In our tests on 74 crystals, none a known magnet or with a U, 83 quadrupole couplings lay typically 10% from the measured ones, but small ones can be far off, and in four salts with nearly degenerate d orbitals Fe's Mössbauer splittings were mostly 1.6 to 3 times too large."}, "notes": ["The gradients are for atoms at rest. Vzz is the tensor's principal value of largest size. A coupling is the size of eQVzz/h, for the isotope's tabulated quadrupole moment Q (Stone, IAEA, INDC(NDS)-0833, 2021). A site's number counts its element's sites in the structure's order.", "Spin–orbit coupling is left out, which can move the gradients at and beside I. In our tests it moved some heavy elements' by next to nothing, and Bi's in Bi₂Se₃ by over half.", "The gradients are those of the magnetic state, whose order, uneven filling of the orbitals or slight distortion can give a site a gradient or an asymmetry that the structure's symmetry forbids. Where it makes a site's atoms differ, the largest is given. An NQR line leaves out the hyperfine field of that order, which would split it.", "The remaining notes are on the crystal's structure and ground state.", "r²SCAN+U+rVV10 can choose the wrong magnetic order, or give one to a crystal that really has none.", "With a U, an order of the d orbitals can distort a crystal far more than it really does."], "caution": "Some of these results are doubtful; see the notes after them.", "values": {"sites": {"Cs": {"Vzz_1e21_V_per_m2": -1.95, "asymmetry": 0.88, "isotope": "133Cs", "quadrupole_coupling_size_MHz": 0.162, "highest_NQR_line_MHz": 0.032}, "V": {"Vzz_1e21_V_per_m2": -5.06, "asymmetry": 0.67, "isotope": "51V", "quadrupole_coupling_size_MHz": 6.36, "highest_NQR_line_MHz": 1.3}, "I1": {"Vzz_1e21_V_per_m2": 32.4, "asymmetry": 0.47, "isotope": "127I", "quadrupole_coupling_size_MHz": 539, "highest_NQR_line_MHz": 156}, "I2": {"Vzz_1e21_V_per_m2": 45.8, "asymmetry": 0.48, "isotope": "127I", "quadrupole_coupling_size_MHz": 762, "highest_NQR_line_MHz": 220}, "I3": {"Vzz_1e21_V_per_m2": -31.7, "asymmetry": 0.8, "isotope": "127I", "quadrupole_coupling_size_MHz": 527, "highest_NQR_line_MHz": 144}, "I4": {"Vzz_1e21_V_per_m2": 35.3, "asymmetry": 0.22, "isotope": "127I", "quadrupole_coupling_size_MHz": 588, "highest_NQR_line_MHz": 175}, "Cl": {"Vzz_1e21_V_per_m2": 8.22, "asymmetry": 0.16, "Vzz_axis": "towards a neighbouring V", "isotope": "35Cl", "quadrupole_coupling_size_MHz": 16.2, "highest_NQR_line_MHz": 8.15}}}, "structure": {"cell": {"a": 10.722, "b": 11.826, "c": 7.608, "beta": 133.26}, "sites": [["Cs", "4b", 0, 0.2377, 0], ["V", "2a", 0.4682, 0, 0.4718], ["I", "2a", 0.2647, 0, 0.9856], ["I", "2a", 0.7227, 0, 0.977], ["I", "2a", 0.7474, 0, 0.4995], ["I", "4b", 0.4937, 0.2332, 0.4932], ["Cl", "2a", 0.248, 0, 0.4526]], "relaxed_in": "r²SCAN+U+rVV10 (U = 1 eV on V)", "starting_structure": "a calculated one from the Alexandria database"}, "ground_state": {"method": "r²SCAN+U+rVV10", "program": "dft", "energy_above_hull_meV_per_atom": 74, "magnetic_order": "ferromagnetic", "kind_of_order_is_decided_in_this_method": false}, "notes_on_the_results": {"notes": ["By Löwdin's projections, Cl's p orbital along the axis of Vzz holds 1.71 electrons, and the two across it 1.85 each on average. These counts move charge from anions to cations, so they compare only between sites with like neighbours, and to about 0.03 electron. In our tests an imbalance of under 0.2 electron followed the gradient poorly.", "At Cs, V, I1, I2, I3 and I4, a coarser mesh of k-points may change the gradient by up to a quarter, or by 0.04 × 10²¹ V/m² where it is small.", "Where the asymmetry is near 1, Vzz's sign and axis say little.", "The remaining notes are on the crystal's structure and ground state.", "The crystal's relaxation began in space group I4mm with 9 atoms in the primitive cell, and didn't keep that symmetry.", "The magnetic order is undecided, since the lowest states are too close to rank with confidence.", "The electrons with a U may settle in several states, and this is the lowest that a search found in this cell.", "The crystal comes out as a metal with its U, which suits insulators: a U favours moments, and an order of charges or orbitals that would open a gap can be missed.", "Spin–orbit coupling takes the ground state's density of states at the Fermi level from 0.31 to 0.65 per eV per atom. So large a change may come from a sharp peak, and is then unreliable."]}, "run_times": {"this_property": ["r²SCAN+U+rVV10 single point with electric field gradients, 2 runs (9 atoms, spin-polarised): 5.8 min (576 k-points) and 11 min (1,296 k-points) on 16 vCPUs (Intel Xeon).", "r²SCAN+U+rVV10 single point (9 atoms, 384 k-points, spin-polarised): 4.3 min on 16 vCPUs (Intel Xeon).", "Together these used 5.7 vCPU-hours."]}}